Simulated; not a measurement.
{"formula": "SrCuF6", "space_group": "R-3m", "property": "optical response and colour of a metal", "method": {"name": "r²SCAN", "program": "dft", "known_error": "In our tests on 21 metals, its reflectance near 633 nm missed the measured one by 4 percentage points in the median, but by 19 to 28 in copper, TiN and AuAl₂, and in an earlier test by 38 in VN."}, "notes": ["The spectrum is that of independent particles, without local fields or spin–orbit coupling. The free electrons' damping isn't calculated, but taken as 0.1 eV. The transitions between bands are smeared by 0.1 eV, and their lifetimes, which would smooth peaks and dips, are left out.", "A reflectance is a flat surface's at normal incidence, and the colour is that of its mirror reflection in daylight. They and ε are means over polarisations. The film is free-standing and has that mean ε, and the sunlight is AM1.5G. The sphere is far smaller than the wavelength, and a value for a range is a mean over photon energy.", "These are the figures of the magnetic order that is given, and can change much with that order. The plasma energy and colour can be far off if the moments are false.", "The lowest plasmon is taken as the first energy at which ε₁ rises through zero with an ε₂ under 2, or under 5 if that zero is sharp. The strongest peak of energy loss can lie far higher.", "The remaining notes are on the crystal's structure and ground state.", "Without a U, r²SCAN can turn an insulating oxide or halide with moments into a metal.", "r²SCAN can give a metal moments that are too large, or that the real one lacks, and can choose the wrong order."], "caution": "The crystal's structure or ground state is in some doubt; see the notes after the results.", "structure": {"cell": {"a": 7.161, "c": 6.619}, "sites": [["Sr", "3a", 0, 0, 0], ["Cu", "3b", 0, 0, 0.5], ["F", "18h", 0.1162, 0.8838, 0.6681]], "relaxed_in": "r²SCAN", "starting_structure": "a calculated one from the Alexandria database"}, "values": {"unscreened_plasma_energy_of_free_electrons_eV": 1.7, "least_unscreened_plasma_energy_over_polarisations_eV": 1.42, "polarisation_of_plasmon_and_onset": "along c", "lowest_plasmon_eV": 1.07, "interband_onset_eV": null, "width_of_clear_window_above_plasmon_eV": 0.13, "reflectance_percent": {"450 nm": 20, "550 nm": 16, "633 nm": 14, "650 nm": 14}, "permittivity_at_633_nm": {"ε1": 3.6, "ε2": 2.2}, "interband_ε2": {"0.5 eV": 3.3, "0.75 eV": 0.05, "1 eV": 0.44, "1.25 eV": 0.74, "1.5 eV": 1.3, "2 eV": 2.1, "3 eV": 2.8, "5 eV": 1.9}, "colour_CIELAB": {"L*": 47, "a*": -4, "b*": -7, "C*": 8}, "sunlight_absorbed_by_an_opaque_piece_percent": 80, "daylight_through_a_10_nm_film_percent": 75, "width_of_hyperbolic_range_eV": 0.13, "absorption_of_a_small_sphere_in_water_um2_per_um3": {"400 to 700 nm": 16, "700 to 1350 nm": 5.1}, "mean_interband_ε2_from_800_to_2500_nm": 0.68}, "ground_state": {"method": "r²SCAN", "program": "dft", "energy_above_hull_meV_per_atom": 0, "magnetic_order": "ferromagnetic", "kind_of_order_is_decided_in_this_method": false}, "notes_on_the_results": {"notes": ["The free electrons' plasma energy is 1.70 eV (1.4 across c and 2.1 along c). The plasmon is given for light polarised along c, where the crystal conducts best. With the transitions between bands, the lowest plasmon lies at 1.07 eV, where that polarisation's ε₁ rises through zero and ε₂, with the free electrons' part, is 0.91. By axis, the lowest plasmons are: 0.83 eV across c and 1.07 eV along c.", "Up to 8 eV, the mean ε₂ of the transitions between bands has local peaks of 4.1 at 2.7 eV and 4.6 at 4.2 eV. For light polarised along c, the ε₂ of the transitions between bands is already over 1 at 0.3 eV, the lowest energy that is looked at, so no onset is given. But it falls under 1 higher up. Counting only energies below 5 eV, it stays there longest from 0.58 eV, and that stretch ends at 1.20 eV. It stays under 1 from the plasmon up to 1.20 eV, which is a clear window of 0.13 eV.", "At 633 nm, depending on the polarisation, it reflects 13% across c and 16% along c, a contrast of 3 points.", "Between 0.5 and 5 eV, a small sphere of it in water absorbs with its most prominent peak at 4.44 eV, where its cross-section for each volume is 82 μm² per μm³ and ε is −1.2 + 2.6i for the polarisation that absorbs most. The sphere's plasmon needs ε₁ near −3.5 and a small ε₂.", "From 0.88 eV to 1.01 eV the crystal is hyperbolic: ε₁ is negative for one polarisation and positive for another, and in both larger in size than ε₂. The loss matters least at 0.97 eV, where ε is 1.3 + 0.67i across c and −1.5 + 0.71i along c. Its lower end is set by the positive ε₁, and just beyond it ε is 0.47 + 0.55i across c. Its upper end is set by the negative ε₁, and just beyond it ε is −0.66 + 0.80i along c.", "The remaining notes are on the crystal's structure and ground state.", "The magnetic order is undecided, since the lowest states are too close to rank with confidence.", "The Cu ions lie on a symmetry axis and, by a rough count from the net moment, may have their d level partly filled. Uniform strains that split it led to no clearly lower state, but no run started from a Jahn–Teller distortion that alternates from ion to ion. So r²SCAN could have missed a gap that needs such a distortion, or an order of the orbitals or charges."]}, "run_times": {"this_property": ["r²SCAN single point with independent-particle optics (8 atoms, 1,024 k-points, 74 bands, k·p interpolation between the k-points, spin-polarised): 25 s on 16 vCPUs (AMD EPYC)."]}}